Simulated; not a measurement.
{"formula": "AcAu2Br8", "space_group": "I422", "property": "relaxed structure and formation energy", "method": {"name": "r²SCAN+rVV10", "program": "dft", "known_error": "On compounds with a large volume per atom in our tests, it missed measured formation enthalpies by 0.06 eV per atom and volumes by 1.7% on average."}, "notes": ["A learned potential took the relaxation's first steps, and DFT finished it. No distortion of lower symmetry was looked for, except any that an order of spins or orbitals brings, so the crystal may be unstable against one.", "The values with spin–orbit coupling rest on a further run, with no atom moved. All the others leave it out.", "The hull is built from a list of measured and predicted phases of these elements, in the same method. Most of those were relaxed by a learned potential and then loosely by DFT, which in a few left the potential's cell as it was.", "In our tests the cohesive energies of 22 transition metals missed by 0.4 eV per atom on average, and a compound carries its elements' errors in proportion.", "The states at the Fermi level are averaged over about 0.1 eV.", "The formation energy is relative to fcc Au, fcc Ac and solid Br₂.", "Our list of phases has no other structure of this formula, so none was compared.", "Actinium has no stable isotope, so this crystal is radioactive."], "caution": "Some of these results are doubtful; see the notes after them.", "values": {"formation_energy_eV_per_atom": -0.91, "energy_above_hull_meV_per_atom": 65, "cohesive_energy_eV_per_atom": 3.03, "band_gap_eV": 0.0, "states_at_fermi_level_per_eV_per_atom": 0.39, "unenhanced_sommerfeld_coefficient_mJ_per_K2_per_mol_of_atoms": 0.92, "density_g_per_cm3": 6.05, "volume_Å3_per_atom": 31.46, "magnetic_order": "none", "formation_energy_with_spin_orbit_eV_per_atom": -0.905, "band_gap_with_spin_orbit_eV": 0.0, "states_at_fermi_level_with_spin_orbit_per_eV_per_atom": 0.39, "dimensions_of_bonding": 3, "is_polar": false, "nearest_neighbours_Å": {"Au–Br": 2.51, "Ac–Br": 3.15}, "neighbours": {"Au": "4 Br at 2.51 Å [AuBr₄ square]", "Ac": "8 Br at 3.15 Å", "Br": "1 Au at 2.51 Å and 1 Ac at 3.15 Å"}, "lowest_mixture_of_other_formulas": [{"formula": "AuBr3", "space_group": "P2_1/c", "share_of_atoms": 0.606, "formation_energy_eV_per_atom": -0.172, "structure_is_from": "the Materials Project"}, {"formula": "AcBr3", "space_group": "P6_3/m", "share_of_atoms": 0.364, "formation_energy_eV_per_atom": -2.394, "structure_is_from": "the Materials Project"}, {"formula": "Au", "share_of_atoms": 0.03}], "energy_above_that_mixture_meV_per_atom": 65}, "structure": {"cell": {"a": 7.322, "c": 12.908}, "sites": [["Au", "4d", 0, 0.5, 0.25], ["Ac", "2a", 0, 0, 0], ["Br", "16k", 0.1679, 0.3182, 0.6153]], "relaxed_in": "r²SCAN+rVV10", "before_relaxation": {"source": "a calculated one from the Alexandria database", "space_group": "I422", "cell": {"a": 7.534, "c": 13.014}, "sites": [["Au", "4d", 0, 0.5, 0.25], ["Ac", "2a", 0, 0, 0], ["Br", "16k", 0.1713, 0.3252, 0.6148]]}}, "notes_on_the_results": {"notes": ["Through its 4 Br, Au shares corners with 4 Ac. Through its 8 Br, Ac shares corners with 8 Au.", "No lower state came from starting with parallel or opposed spins. The first, coarse run had moments, which died in the relaxation.", "Its Fermi level lies about 0.5 eV above a gap of about 0.8 eV, with 1 electron between them for every 11 atoms.", "In our runs, under 1% of the halogen-rich crystals that began from a measured structure were metals without moments. So the real crystal may distort, split its valences or take moments, and have a gap, though HSE06 seldom opened one in such a metal's own structure."]}, "run_times": {"relaxation_and_ground_state": ["The learned potential PET-MAD, first guess at the structure, which DFT may not use (11 atoms): 10 s on 4 vCPUs (AMD EPYC).", "r²SCAN+rVV10 single point, 9 runs (11 atoms): from 27 s (4×4×4 k-mesh, light settings) to 3.0 min (75 k-points, spin-polarised, light settings) on 4 vCPUs (Intel Xeon), summing to 12 min.", "r²SCAN+rVV10 single point, 8 runs (22 atoms, 32 k-points, spin-polarised, light settings): 17 to 77 s each on 16 vCPUs, summing to 7.0 min.", "r²SCAN+rVV10 relaxation, 2 runs (11 atoms, 5×5×5 k-mesh, spin-polarised, 5 steps): 3.0 to 3.9 min each on 16 vCPUs (Intel Xeon).", "r²SCAN+rVV10 single point with band energies (11 atoms, 147 k-points, bands at 70 k-points): 37 s on 16 vCPUs (Intel Xeon).", "r²SCAN+rVV10 single point with density of states (11 atoms, 75 k-points, 600-point k-mesh for the density of states): 31 s on 16 vCPUs (Intel Xeon).", "r²SCAN+rVV10+SOC single point with density of states (11 atoms, 75 k-points, 600-point k-mesh for the density of states): 2.8 min on 16 vCPUs (Intel Xeon).", "Together these used 5.6 vCPU-hours."]}}